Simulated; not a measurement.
{"what": "The passage of one Pt atom through monolayer 1H-WSe₂ with no defect.", "series": ["Metals through monolayer 1H-WSe₂ with no defect (the metal changes)", "Pt through monolayer 1H-WSe₂ with no defect, under biaxial tension (the strain changes)", "Pt through openings in monolayer 1H-WSe₂ (the opening changes)", "Pt through sheets with no defect (the sheet changes)"], "method": "Plane-wave PAW DFT in our DFT code, with a smooth cutoff about 570 eV, Gaussian smearing of 0.01 eV, a dipole correction and a search for lower electronic states at each minimum and top. Structures, and every value that names no other method, are from r²SCAN+rVV10 on Γ alone, at its own lattice constant. The values of HSE06+rVV10, rev-vdW-DF2, RPBE are single points at those structures, and not their own minima or saddles. HSE06's rVV10 has our DFT code's own fitted damping. RPBE has no dispersion. Each value under energies includes the change that r²SCAN+rVV10 gave on a Γ-centred 3×3 k-mesh. The periodic cell is neutral, with one guest, and the sheet free-standing, with no substrate, metal film or field. Energies are static, with no zero-point or thermal terms, and with collinear spin and no spin–orbit coupling.", "search": "The learned potential PET-MAD-S 1.6 proposed the structures: it dropped the atom on up to ten spots of each face (or of one, where they're alike) and put it at 16 random places in the sheet, all within 2.5 Å of the cell's middle, and relaxed 6 ways through, of which 2 had their minima relaxed in DFT. The minima and tops given here were then relaxed in r²SCAN+rVV10, with every atom free and the cell fixed, the tops by a climbing elastic band. The atom was also dropped on any of the usual sites that those lacked in r²SCAN+rVV10 itself. The path is the lowest over all those hops, which may be joined through copies by symmetry. Hops that looked far lower than the highest weren't climbed. No path was tried on which the atom stays behind in place of one of the sheet's, so a lower route may exist.", "lab_check": "The barriers are unchecked, as we found no measured one for a metal's passage through a known opening. Against related measurements, mostly on supported sheets or bulk crystals, r²SCAN+rVV10 missed two of our marks. Taking a top under the free atom's energy plus 0.3 eV as passable, it gave 4 of 5 reported outcomes (3 of them inferred with DFT's help), but not the only one that was blocked, Au at bilayer silica. For K on graphene it gave a binding 46% (0.46 eV) stronger, and a height just over 7% lower, than those on graphite, against marks of 25% and 7%. It met our marks on 6 bond lengths in graphene's holes (1.2% off on average; 4 are EXAFS fits of N-doped carbon powders) and on adatoms' sites and magnetism (5 of 6 right, but not Co's site).", "known_errors": "The search can miss a lower path or minimum. A second one, with other random starts and twice the effort, moved 5 of 58 random cases' barriers by over 0.1 eV: one down by 0.4 eV (53%), and four up by 8 to 14%. Another learned potential led DFT to a barrier over 0.1 eV lower in 2 of 27 (by 4 to 5%), and to such a deeper minimum in 1 of 28 (by 7% of its binding). Cells about twice as large moved 10 barriers by 0.05 eV on average (1.5% of their mean, but 45% of the smallest), and their binding energies by up to 7%, though the cases that depend most on the k-mesh weren't among them. In 4 cases VASP, on the same structures, differed by up to 0.02 eV in the barrier (at most 8%) and up to 0.13 eV in the binding energy (29% of that one).", "definitions": "A minimum counts if the guest has pulled none of the sheet's atoms from its place, or else only where no other was found. A landing is the lowest such one that an atom dropped from that side relaxed into, which can lie within the sheet, or at which the proposed paths stopped at over 2.2 Å from the middle on that side, if the way from there has the same top. A barrier is the path's top over that landing, so it leaves out the energy to get away again afterwards. The binding energy is the free atom's and the empty sheet's, less that of the deepest minimum that counts, which needn't lie on the path. A height is over the sheet's middle plane, as that lies about the atom. The solid metal is fcc Pt.", "empty_sheet": {"cell": "W27Se54", "unstrained_lattice_constant_A": 3.299, "faces_are_alike": true, "widest_straight_channel_radius_to_the_nuclei_A": 1.9, "cell_moment_muB": {"r²SCAN+rVV10": 0.0, "HSE06+rVV10": 0.0, "rev-vdW-DF2": 0.0, "RPBE": 0.0}, "highest_filled_and_lowest_empty_level_from_the_upper_vacuum_eV": {"r²SCAN+rVV10": [-5.34, -3.64], "HSE06+rVV10": [-5.56, -3.5]}}, "free_atom_moment_muB": {"r²SCAN+rVV10": 2.0, "HSE06+rVV10": 2.0, "rev-vdW-DF2": 2.0, "RPBE": 2.0}, "energies": {"barrier_from_above_eV": {"r²SCAN+rVV10": 2.46, "HSE06+rVV10": 2.43, "rev-vdW-DF2": 2.58, "RPBE": 3.05}, "binding_energy_eV": {"r²SCAN+rVV10": 2.69, "HSE06+rVV10": 2.58, "rev-vdW-DF2": 2.66, "RPBE": 1.74}, "top_over_the_free_atom_eV": {"r²SCAN+rVV10": -0.23, "HSE06+rVV10": -0.15, "rev-vdW-DF2": -0.08, "RPBE": 1.31}, "deepest_minimum_over_the_solid_metal_eV": {"r²SCAN+rVV10": 3.42}, "top_over_the_solid_metal_eV": {"r²SCAN+rVV10": 5.88}}, "agreement": {"barrier_from_above": "The 4 functionals span 0.62 eV (25% of r²SCAN+rVV10's value), and agree on the sign.", "binding_energy": "The 4 functionals span 0.95 eV (35% of r²SCAN+rVV10's value), and agree on the sign.", "top_over_the_free_atom": "The 4 functionals span 1.54 eV (670% of r²SCAN+rVV10's value), and differ in sign."}, "rates": {"about": "log₁₀ of the passages a second of an atom at the upper landing, by Arrhenius's law with an assumed, and not calculated, attempt frequency of 10¹³ per second. It leaves out getting away on the far side, and the atom's leaving by easier ways.", "at_100_C": {"r²SCAN+rVV10": -20.2, "HSE06+rVV10": -19.8, "rev-vdW-DF2": -21.8, "RPBE": -28.2, "spread_in_decades": 8.4}, "at_400_C": {"r²SCAN+rVV10": -5.4, "HSE06+rVV10": -5.2, "rev-vdW-DF2": -6.3, "RPBE": -9.8, "spread_in_decades": 4.6}}, "landing_from_above": {"height_A": 2.77, "nearest_neighbours_A": {"Se": [2.39, 2.39, 2.39], "W": [2.75]}, "guest_hirshfeld_moment_muB": 0.0, "guest_bader_charge_e": -0.17, "largest_move_of_a_sheet_atom_A": 0.24, "cell_moment_muB": {"r²SCAN+rVV10": 0.0, "HSE06+rVV10": 0.0, "rev-vdW-DF2": 0.0, "RPBE": 0.0}, "highest_filled_and_lowest_empty_level_from_the_upper_vacuum_eV": {"r²SCAN+rVV10": [-5.25, -3.68], "HSE06+rVV10": [-5.5, -3.46]}}, "top_of_the_path": {"height_A": -0.3, "nearest_neighbours_A": {"Se": [2.42, 2.44, 2.46], "W": [2.48, 2.62, 2.62]}, "guest_hirshfeld_moment_muB": 0.0, "guest_bader_charge_e": -0.33, "sheet_bonds_opened": ["Se–W from 2.53 to 3.74 Å", "Se–W from 2.53 to 4.16 Å"], "sheet_bonds_made": ["Se–W from 4.16 to 2.72 Å", "Se–W from 4.16 to 2.66 Å"], "largest_move_of_a_sheet_atom_A": 1.51, "cell_moment_muB": {"r²SCAN+rVV10": 0.0, "HSE06+rVV10": 0.0, "rev-vdW-DF2": 0.0, "RPBE": 0.0}, "highest_filled_and_lowest_empty_level_from_the_upper_vacuum_eV": {"r²SCAN+rVV10": [-4.69, -4.36], "HSE06+rVV10": [-4.94, -4.24]}, "energy_of_bending_the_sheet_alone_eV": 5.96}, "path": {"about": "From above to below, in r²SCAN+rVV10, without the finer mesh. Energies count from the landing from above, and the images' include the smearing's entropy.", "steps": [{"minimum_eV": 0.0, "height_A": 2.77, "nearest_neighbours_A": {"Se": [2.39, 2.39, 2.39], "W": [2.75]}}, {"hop": "climbed", "top_eV": 2.35, "images_height_A": [2.77, 2.57, 2.16, 1.62, 1.16, 0.74, 0.62], "images_eV": [0.0, 0.38, 1.11, 2.11, 2.14, 2.35, 2.2], "images_cell_moment_muB": [0.0, 0.0, 0.0, 0.0, 0.0, 0.0, 0.0]}, {"minimum_eV": 2.2, "height_A": 0.62, "nearest_neighbours_A": {"Se": [2.4, 2.44, 2.62, 2.62], "W": [2.45, 2.81, 2.81]}}, {"hop": "climbed", "top_eV": 2.42, "images_height_A": [0.62, 0.61, 0.64, 0.41, 0.0], "images_eV": [2.2, 2.44, 2.13, 2.35, 2.16], "images_cell_moment_muB": [0.0, 0.0, 0.0, 0.0, 0.0], "its_dips_relaxed": [{"minimum_eV": 2.1, "height_A": 0.66, "nearest_neighbours_A": {"Se": [2.4, 2.47, 2.51, 2.6], "W": [2.59, 2.6, 2.61]}}]}, {"minimum_eV": 2.16, "height_A": 0.0, "nearest_neighbours_A": {"Se": [2.4, 2.4, 2.52, 2.52], "W": [2.44, 2.65, 2.67]}}, {"hop": "climbed", "top_eV": 2.43, "images_height_A": [0.0, -0.3, -0.64, -0.61, -0.62], "images_eV": [2.16, 2.43, 2.13, 2.39, 2.2], "images_cell_moment_muB": [0.0, 0.0, 0.0, 0.0, 0.0], "its_dips_relaxed": [{"minimum_eV": 2.1, "height_A": -0.66, "nearest_neighbours_A": {"Se": [2.4, 2.47, 2.51, 2.6], "W": [2.59, 2.6, 2.61]}}]}, {"minimum_eV": 2.2, "height_A": -0.62, "nearest_neighbours_A": {"Se": [2.4, 2.44, 2.62, 2.62], "W": [2.45, 2.81, 2.81]}}, {"hop": "a copy of another by symmetry", "top_eV": 2.35, "images_height_A": [-0.62, -0.74, -1.16, -1.62, -2.16, -2.57, -2.77], "images_eV": [2.2, 2.35, 2.14, 2.11, 1.11, 0.38, 0.0], "images_cell_moment_muB": [0.0, 0.0, 0.0, 0.0, 0.0, 0.0, 0.0]}, {"minimum_eV": 0.0, "height_A": -2.77, "nearest_neighbours_A": {"Se": [2.39, 2.39, 2.39], "W": [2.75]}}], "higher_paths_tops_eV": [2.6]}, "structures": {"about": "Cartesian positions in Å, from r²SCAN+rVV10, of the guest and of 24 of the sheet's atoms about its way.", "cell": [[14.846, 8.572, 0.0], [-14.846, 8.572, 0.0], [0.0, 0.0, 17.0]], "empty": ["W 3.30 1.90 0.00", "Se -3.30 3.81 1.67", "Se -3.30 3.81 -1.67", "W 0.00 1.90 0.00", "Se 1.65 0.95 1.67", "Se 1.65 0.95 -1.67", "W -1.65 4.76 0.00", "Se 0.00 3.81 1.67", "Se 0.00 3.81 -1.67", "W 1.65 4.76 0.00", "Se 3.30 3.81 1.67", "Se 3.30 3.81 -1.67", "W -1.65 -0.95 0.00", "Se 0.00 -1.90 1.67", "Se 0.00 -1.90 -1.67", "W 1.65 -0.95 0.00", "W -4.95 -0.95 0.00", "Se -3.30 -1.90 1.67", "Se -3.30 -1.90 -1.67", "Se -4.95 0.95 1.67", "Se -4.95 0.95 -1.67", "W -3.30 1.90 0.00", "Se -1.65 0.95 1.67", "Se -1.65 0.95 -1.67"], "landing_from_above": ["Pt 0.00 1.91 2.89", "W 3.33 1.92 0.03", "Se -3.32 3.82 1.69", "Se -3.29 3.80 -1.65", "W 0.00 1.91 0.14", "Se 1.83 0.85 1.77", "Se 1.62 0.97 -1.57", "W -1.67 4.78 0.03", "Se 0.00 4.02 1.77", "Se 0.00 3.77 -1.56", "W 1.67 4.78 0.03", "Se 3.32 3.82 1.69", "Se 3.29 3.80 -1.65", "W -1.66 -0.98 0.03", "Se 0.00 -1.93 1.69", "Se 0.00 -1.89 -1.65", "W 1.65 -0.98 0.03", "W -4.95 -0.95 -0.01", "Se -3.33 -1.94 1.67", "Se -3.29 -1.90 -1.67", "Se -5.00 0.95 1.67", "Se -4.94 0.96 -1.67", "W -3.33 1.92 0.03", "Se -1.83 0.85 1.77", "Se -1.62 0.97 -1.57"], "top_of_the_path": ["Pt -1.13 2.51 -0.39", "W 3.64 1.59 0.00", "Se -3.32 3.77 1.60", "Se -3.35 3.78 -1.66", "W 1.32 2.62 -0.06", "Se 1.76 0.85 1.64", "Se 1.84 0.82 -1.73", "W -1.69 5.03 -0.01", "Se 0.01 4.04 1.66", "Se 0.03 4.15 -1.81", "W 1.62 5.16 0.01", "Se 3.19 3.71 1.59", "Se 3.21 3.72 -1.58", "W -1.72 -1.12 -0.07", "Se -0.02 -1.89 1.64", "Se 0.01 -1.95 -1.70", "W 1.69 -1.06 -0.03", "W -5.05 -0.99 -0.01", "Se -3.37 -1.91 1.67", "Se -3.41 -1.98 -1.71", "Se -5.10 0.87 1.72", "Se -5.16 0.84 -1.77", "W -3.62 1.74 -0.06", "Se -1.70 0.93 1.35", "Se -1.91 0.71 -1.84"]}, "run_times": ["relaxation with r²SCAN+rVV10 in our DFT code (3 atoms): 8 s on 8 vCPUs (AMD EPYC).", "starting structures, relaxed by the learned potential PET-MAD-S 1.6 (81 atoms): 38 s on 4 vCPUs (AMD EPYC).", "r²SCAN+rVV10 relaxations in our DFT code, with searches for lower electronic states, 12 runs (81 to 82 atoms): 138 to 330 s each on 16 vCPUs (AMD EPYC).", "a search for resting places and paths, by the learned potential PET-MAD-S 1.6 (82 atoms): 608 s on 8 vCPUs (Intel Xeon).", "r²SCAN+rVV10 climbing elastic band in our DFT code, with a search for lower electronic states at its top, 7 runs (82 atoms): 450 to 2,512 s each on 16 vCPUs (AMD EPYC).", "single points in our DFT code, with searches for lower electronic states, by r²SCAN+rVV10, rev-vdW-DF2, RPBE, 4 runs (1 to 82 atoms): 229 to 1,360 s each on 16 vCPUs (AMD EPYC).", "HSE06+rVV10 single point in our DFT code, started from r²SCAN+rVV10's, with searches for lower electronic states, 3 runs (1 to 82 atoms): 45 to 63 s each on one H200.", "HSE06+rVV10 single point in our DFT code, started from r²SCAN+rVV10's, with searches for lower electronic states (82 atoms): 116 s on one H100.", "single points in our DFT code, with searches for lower electronic states, by r²SCAN+rVV10 (81 atoms): 400 s on 16 vCPUs (AMD EPYC).", "r²SCAN+rVV10 relaxation of the solid metal in our DFT code (1 atoms): 10 s on 8 vCPUs (AMD EPYC)."]}